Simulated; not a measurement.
{"formula": "C10H13N3O6", "space_group": "P1", "property": "orbital make-up of the electronic states", "method": {"name": "r²SCAN+rVV10, with Löwdin's projections of the states", "program": "our DFT code", "known_error": "In our tests on 61 crystals, our DFT code and VASP agreed within 0.05 eV on a centre and 1 point on a share nine times in ten, but another choice of orbitals often changes a share by 10 to 60% of itself, and typically moves a centre by 0.1 eV, or by 0.3 for an early metal's d and 0.7 for a metal's p."}, "notes": ["Our DFT code projects the states on free atoms' orbitals, made orthogonal by Löwdin's method, and our own script averages over energy, so counts and shares are approximate.", "A shell's centre is the mean energy of the middle 80% of its filled states, over all its element's atoms, and its marks are the means around their 10% and 90% points. Its count includes its share of the bonds, so a formally empty shell has one too.", "Energies are from the valence-band top, and states are counted down to −12 eV. A shell may have gaps between its marks, so its centre is a mean and needn't be a level. Weight in a distant band can pull a mark far out, and the centre too.", "The shares of the highest filled and the lowest empty state are means over any states that are degenerate with them. Those within 0.3 eV can differ, since a flatter band nearby can outweigh that state.", "The rest of the states lies in shells that aren't named, such as most elements' outer s, or in no orbital, as between the atoms.", "The remaining notes are on the crystal's structure and ground state.", "In a crystal of molecules, the gap in r²SCAN+rVV10 was typically 35 to 45% narrower than by G₀W₀ in our tests."], "caution": "Some of these results are doubtful; see the notes after them.", "structure": {"cell": {"a": 5.363, "b": 9.218, "c": 12.058, "alpha": 108.34, "beta": 99.7, "gamma": 98.58}, "sites": [["C", "1a", 0, 0, 0], ["C", "1a", -0.0067, 0.0083, 0.793], ["C", "1a", 0.1581, 0.1273, 0.6802], ["C", "1a", 0.164, 0.9276, 0.7419], ["C", "1a", 0.1873, 0.8872, 0.9945], ["C", "1a", 0.3465, 0.5188, 0.2911], ["C", "1a", 0.3629, 0.721, 0.2316], ["C", "1a", 0.5254, 0.6343, 0.18], ["C", "1a", 0.5951, 0.0265, 0.4644], ["C", "1a", 0.62, 0.5398, 0.9731], ["C", "1a", 0.6646, 0.5422, 0.6433], ["C", "1a", 0.6875, 0.6649, 0.0984], ["C", "1a", 0.6919, 0.3857, 0.9761], ["C", "1a", 0.694, 0.2115, 0.2794], ["C", "1a", 0.7093, 0.6228, 0.5708], ["C", "1a", 0.8021, 0.0311, 0.3973], ["C", "1a", 0.8094, 0.4334, 0.6816], ["C", "1a", 0.8429, 0.1072, 0.3215], ["C", "1a", 0.8355, 0.9803, 0.8775], ["C", "1a", 0.9159, 0.6272, 0.5036], ["H", "1a", 0.0364, 0.2444, 0.0577], ["H", "1a", 0.0737, 0.492, 0.5794], ["H", "1a", 0.1247, 0.6804, 0.3541], ["H", "1a", 0.1965, 0.2086, 0.6348], ["H", "1a", 0.22, 0.8239, 0.7511], ["H", "1a", 0.2402, 0.1809, 0.1478], ["H", "1a", 0.2988, 0.1868, 0.0185], ["H", "1a", 0.2203, 0.4565, 0.9547], ["H", "1a", 0.2756, 0.6185, 0.9209], ["H", "1a", 0.2979, 0.4378, 0.3355], ["H", "1a", 0.3055, 0.4457, 0.827], ["H", "1a", 0.3196, 0.8278, 0.2228], ["H", "1a", 0.3934, 0.9741, 0.6186], ["H", "1a", 0.4338, 0.1582, 0.387], ["H", "1a", 0.4942, 0.5532, 0.6801], ["H", "1a", 0.6215, 0.4222, 0.2061], ["H", "1a", 0.5763, 0.6952, 0.554], ["H", "1a", 0.6618, 0.7767, 0.0903], ["H", "1a", 0.7336, 0.584, 0.9192], ["H", "1a", 0.7014, 0.0595, 0.8901], ["H", "1a", 0.7224, 0.86, 0.8407], ["H", "1a", 0.8919, 0.6737, 0.1349], ["H", "1a", 0.8658, 0.9791, 0.0552], ["H", "1a", 0.8791, 0.2141, 0.7653], ["H", "1a", 0.9384, 0.9617, 0.4165], ["H", "1a", 1.0134, 0.0954, 0.285], ["O", "1a", 0.033, 0.424, 0.6588], ["O", "1a", 0.0972, 0.5498, 0.5147], ["O", "1a", 0.0991, 0.7496, 0.92], ["O", "1a", 0.4054, 0.9401, 0.064], ["O", "1a", 0.4112, 0.1018, 0.4519], ["O", "1a", 0.4736, 0.2243, 0.3053], ["O", "1a", 0.5124, 0.2685, 0.9481], ["O", "1a", 0.6015, 0.9499, 0.532], ["O", "1a", 0.7043, 0.3565, 0.7362], ["O", "1a", 0.7931, 0.2835, 0.2203], ["O", "1a", 0.9111, 0.7049, 0.4367], ["O", "1a", 0.9308, 0.3928, 0.0097], ["N", "1a", -0.0044, 0.1328, 0.7528], ["N", "1a", 0.1521, 0.1634, 0.0607], ["N", "1a", 0.2553, 0.647, 0.3001], ["N", "1a", 0.2629, 0.0043, 0.673], ["N", "1a", 0.3413, 0.5134, 0.9158], ["N", "1a", 0.5093, 0.5074, 0.2182]], "relaxed_in": "r²SCAN+rVV10", "starting_structure": "a measured one from the Crystallography Open Database"}, "values": {"filled_shells": {"C 2p": {"electrons_per_atom": 2.5, "centre_eV": -5.35, "lower_mark_eV": -9.8, "upper_mark_eV": -1.1}, "H 1s": {"electrons_per_atom": 0.6, "centre_eV": -6.62, "lower_mark_eV": -10.6, "upper_mark_eV": -3.4}, "O 2p": {"electrons_per_atom": 4.7, "centre_eV": -3.12, "lower_mark_eV": -7.6, "upper_mark_eV": -0.5}, "N 2p": {"electrons_per_atom": 3.7, "centre_eV": -6.57, "lower_mark_eV": -10.7, "upper_mark_eV": -2.3}}, "shares_within_0.3_eV_of_the_valence_band_top_percent": {"O 2p": 68, "C 2p": 26, "N 2p": 3, "H 1s": 1, "the rest": 2}, "shares_within_0.3_eV_of_the_conduction_band_bottom_percent": {"C 2p": 69, "O 2p": 27, "N 2p": 1, "the rest": 3}, "shares_of_the_highest_filled_state_percent": {"O 2p": 72, "C 2p": 21, "H 1s": 2, "N 2p": 2, "the rest": 4}, "shares_of_the_lowest_empty_state_percent": {"C 2p": 68, "O 2p": 26, "N 2p": 2, "the rest": 4}}, "ground_state": {"method": "r²SCAN+rVV10", "program": "our DFT code", "energy_above_hull_meV_per_atom": 173, "magnetic_order": "none"}, "notes_on_the_results": {"notes": ["What a shell has below the lowest energy that is counted, as in the 2s bands of N, O and F, is left out, so its count can be short. That limit may run through a band here, so the marks and centres of H 1s and N 2p may depend on it.", "The remaining notes are on the crystal's structure and ground state.", "Its volume ends 6% smaller than in the measured structure from which it began. The calculation leaves out thermal and zero-point expansion."]}, "run_times": {"this_property": ["Our DFT code, r²SCAN+rVV10 single point with density of states (64 atoms, 45 k-points, 385-point k-mesh for the density of states): 8.2 min on 16 vCPUs (Intel Xeon)."]}}